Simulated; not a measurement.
{"formula": "C6H8NNaO5", "space_group": "Ima2", "property": "band gap under pressure", "method": {"name": "r²SCAN+rVV10, from cells of slightly less and more volume with the shape and atoms relaxed, at 0 K", "program": "dft", "known_error": "In our tests of r²SCAN on nine mostly stiff crystals without moments, the gap's dE/d ln V was on average 1.0 eV from the measured one and its dE/dP 7 meV per GPa, though a soft crystal's error per GPa can be many times that."}, "notes": ["Its molecules, chains or layers are only weakly bound to one another, so the modulus, and any slope per GPa, is rough.", "The remaining notes are on the crystal's structure and ground state.", "The gap in r²SCAN+rVV10 is typically 20 to 30% too narrow, by our tests."], "caution": "Some of these results are doubtful; see the notes after them.", "values": {"gap_slope_with_pressure_meV_per_GPa": -51.2, "gap_slope_with_log_volume_eV": 0.99, "least_direct_gap_slope_with_log_volume_eV": 0.81, "hydrostatic_bulk_modulus_GPa": 19.3}, "structure": {"cell": {"a": 6.689, "b": 19.485, "c": 6.42}, "sites": [["Na", "4b", 0.25, 0.2315, 0.0013], ["C", "4b", 0.25, 0.0059, 0.4549], ["C", "4b", 0.25, 0.0282, 0.6621], ["C", "4b", 0.25, 0.5188, 0.3272], ["C", "4b", 0.25, 0.5632, 0.9137], ["C", "4b", 0.25, 0.5879, 0.2858], ["C", "4b", 0.25, 0.6123, 0.0773], ["O", "4b", 0.25, 0.1179, 0.8919], ["O", "4b", 0.25, 0.1412, 0.5608], ["O", "4b", 0.25, 0.6777, 0.0378], ["O", "8c", 0.0035, 0.2362, 0.2553], ["N", "4b", 0.25, 0.0994, 0.7068], ["H", "4b", 0.25, 0.0438, 0.3315], ["H", "4b", 0.25, 0.4995, 0.4851], ["H", "4b", 0.25, 0.5821, 0.7548], ["H", "4b", 0.25, 0.6254, 0.4107], ["H", "8c", 0.0831, 0.708, 0.8434], ["H", "8c", 0.0866, 0.7303, 0.1911]], "relaxed_in": "r²SCAN+rVV10", "starting_structure": "a measured one from the Crystallography Open Database"}, "ground_state": {"method": "r²SCAN+rVV10", "program": "dft", "energy_above_hull_meV_per_atom": 293, "band_gap_eV": 2.09, "magnetic_order": "none"}, "notes_on_the_results": {"notes": ["With 2% less and more volume (steps of 0.02 in ln V), and the shape and atoms relaxed, the pressure changes by +0.40 and −0.37 GPa, which is a bulk modulus of 19.3 GPa. Each 1% of volume changes a by 0.46%, b by 0.03% and c by 0.51%.", "The r²SCAN+rVV10 gap changes by −21 meV when squeezed and by +18 meV when stretched, so dE/d ln V is 0.99 eV and dE/dP is −51.2 meV per GPa.", "The least direct gap changes by −18 meV when squeezed and by +15 meV when stretched, so its dE/d ln V is 0.81 eV and its dE/dP is −42.0 meV per GPa.", "Its elastic constants didn't settle whether the structure is mechanically stable, and these results are for it with its symmetry kept.", "A slope of under 1 eV in the volume is within the method's error, so even its sign is unsure."]}, "run_times": {"this_property": ["r²SCAN+rVV10 relaxation in a fixed cell, 6 runs (42 atoms, 120 k-points): from 24 s (1 step) to 65 s (7 steps) on 16 vCPUs (AMD EPYC), summing to 4.3 min.", "r²SCAN+rVV10 single point with band energies, 3 runs (42 atoms, 24 k-points): from 13 s (bands at 32 k-points) to 17 s (bands at 39 k-points) on 16 vCPUs (AMD EPYC), summing to 45 s.", "Together these used 81 vCPU-minutes."]}}